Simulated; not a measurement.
{"formula": "K2Pt(CN)6", "space_group": "P-31m", "property": "relaxed structure and formation energy", "method": {"name": "r²SCAN", "program": "dft", "known_error": "On compounds other than oxides and halides in our tests, it missed measured formation enthalpies by 0.06 eV per atom and volumes by 1.6% on average. Its competing phases and elements may have used one too. Put on one zero, their energies agreed within 0.13 meV per atom in nine of ten, but about one magnetic run in fifty ended in another state."}, "notes": ["A learned potential took the relaxation's first steps, and DFT finished it. No distortion of lower symmetry was looked for, except any that an order of spins or orbitals brings, so the crystal may be unstable against one.", "The values with spin–orbit coupling rest on a further run, with no atom moved. All the others leave it out.", "The hull is built from a list of measured and predicted phases of these elements, in the same method. Most of those were relaxed by a learned potential and then loosely by DFT, which in a few left the potential's cell as it was.", "In our tests the cohesive energies of 22 transition metals missed by 0.4 eV per atom on average, and a compound carries its elements' errors in proportion.", "The formation energy is relative to bcc K, fcc Pt, graphite and N₂ molecules.", "Our list of phases has no other structure of this formula, so none was compared.", "The gap in r²SCAN is typically 20 to 30% too narrow, by our tests."], "values": {"formation_energy_eV_per_atom": -0.012, "energy_above_hull_meV_per_atom": 193, "cohesive_energy_eV_per_atom": 5.47, "band_gap_eV": 6.06, "gap_is_direct": true, "least_direct_gap_eV": 6.06, "density_g_per_cm3": 2.23, "volume_Å3_per_atom": 21.34, "magnetic_order": "none", "formation_energy_with_spin_orbit_eV_per_atom": -0.015, "band_gap_with_spin_orbit_eV": 5.97, "least_direct_gap_with_spin_orbit_eV": 5.97, "dimensions_of_bonding": 3, "is_polar": false, "nearest_neighbours_Å": {"C–N": 1.16, "Pt–C": 2.01, "K–N": 2.85}, "neighbours": {"K": "6 N at 2.85 Å [KN₆ octahedron, angles 83 to 95°]", "Pt": "6 C at 2.01 Å [PtC₆ octahedron]", "C": "1 N at 1.16 Å and 1 Pt at 2.01 Å (N–C–Pt 179°)", "N": "1 C at 1.16 Å and 2 K at 2.85 Å"}, "lowest_mixture_of_other_formulas": [{"formula": "KC2N3", "space_group": "P2_1/c", "share_of_atoms": 0.8, "formation_energy_eV_per_atom": -0.256, "structure_is_from": "the Materials Project"}, {"formula": "C", "share_of_atoms": 0.133}, {"formula": "Pt", "share_of_atoms": 0.067}], "energy_above_that_mixture_meV_per_atom": 193}, "measured": ["Measured at an unlisted temperature: a = 7.393 Å and c = 6.661 Å (Avila et al., Dalton Transactions, 2021; COD 7706418). The relaxed volume is 1.5% larger. In the measured cell, the relaxed fractional coordinates put every atom within 0.02 Å of its measured place.", "Measured: volume 21.02 Å³/atom (296 K, diffraction)."], "structure": {"cell": {"a": 7.427, "c": 6.701}, "sites": [["K", "2c", "1/3", "2/3", 0], ["Pt", "1b", 0, 0, 0.5], ["C", "6k", 0.2204, 0, 0.3256], ["N", "6k", 0.3457, 0, 0.2233]], "relaxed_in": "r²SCAN", "before_relaxation": {"source": "a measured one from the Crystallography Open Database", "space_group": "P-31m", "cell": {"a": 7.393, "c": 6.661}, "sites": [["K", "2c", "1/3", "2/3", 0], ["Pt", "1b", 0, 0, 0.5], ["C", "6k", 0.2222, 0, 0.3252], ["N", "6k", 0.346, 0, 0.2247]]}}, "notes_on_the_results": {"notes": ["The relaxed crystal is itself among the listed phases, and the Materials Project or the COD lists a sample in its space group.", "No moments survive from a start with parallel spins.", "The band gap is direct, at L."]}, "run_times": {"relaxation_and_ground_state": ["r²SCAN single point, 3 runs (15 atoms): from 7 s (3×3×3 k-mesh) to 12 s (150 k-points) on 4 vCPUs (AMD EPYC), summing to 29 s.", "r²SCAN relaxation (15 atoms, 36 k-points, 4 steps): 11 s on 4 vCPUs (AMD EPYC).", "r²SCAN single point with band energies, 2 runs (15 atoms, 36 k-points): 10 s (bands at 16 k-points) and 13 s (bands at 35 k-points) on 4 vCPUs (AMD EPYC).", "r²SCAN+SOC single point with band energies (15 atoms, 3×3×3 k-mesh, bands at 10 k-points): 7 s on 16 vCPUs (AMD EPYC).", "Together these used 6.1 vCPU-minutes."]}}